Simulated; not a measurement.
{"formula": "Ta2RhAl3", "space_group": "P6_3/mmc", "property": "Bader charges", "method": {"name": "r²SCAN, with Bader's analysis of the density", "program": "our DFT code", "known_error": "In our tests on over 100 crystals, our DFT code's and VASP's mean charges of an element differed by 0.01 e in the median, and by about 0.3 e at most, in perchlorates, where our DFT code's match a calculation with all the electrons."}, "notes": ["A Bader charge is not an oxidation state: in a salt it's usually smaller, and in an alloy it also counts how the atoms share the space.", "Our own script averages the atoms' charges, and gives any maximum of the density on a bond between two like atoms of a non-metal or metalloid to those atoms.", "Electrons between the atoms, as in an electride, count as an atom's unless the density has a maximum there.", "The values leave out spin–orbit coupling."], "caution": "Some of these results are doubtful; see the notes after them.", "values": {"mean_charges_e": {"Ta": 0.44, "Rh": -3.53, "Al": null}, "mean_basin_volumes_Å3": {"Ta": 17.7, "Rh": 26.6, "Al": 8.8}, "electrons_outside_the_atoms_per_formula_unit": null}, "structure": {"cell": {"a": 5.148, "c": 7.953}, "sites": [["Ta", "4f", "1/3", "2/3", 0.0705], ["Rh", "2a", 0, 0, 0], ["Al", "6h", 0.8304, 0.6608, 0.25]], "relaxed_in": "r²SCAN", "starting_structure": "a calculated one from the Alexandria database"}, "ground_state": {"method": "r²SCAN", "program": "our DFT code", "energy_above_hull_meV_per_atom": 0, "magnetic_order": "none"}, "notes_on_the_results": {"notes": ["The density has maxima away from the nuclei, whose 0.71 electrons per formula unit belong to no atom.", "Some are so faint that a small change of the density could remove them. Al has +1.12 e with them and about +0.88 without, so its charge is not settled.", "The basins leave out 3% of the cell, where the density is under 0.001 electrons per bohr³ or belongs to no atom."]}, "run_times": {"this_property": ["Our DFT code, r²SCAN single point with Bader charges (12 atoms, 700 k-points): 68 s on 4 vCPUs (AMD EPYC)."]}}